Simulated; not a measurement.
{"formula": "Rb2MgV3F12", "space_group": "C2/m", "property": "Bader charges", "method": {"name": "r²SCAN+U (U = 1 eV on V), with Bader's analysis of the density", "program": "our DFT code", "known_error": "In our tests on over 100 crystals, our DFT code's and VASP's mean charges of an element differed by 0.01 e in the median, and by about 0.3 e at most, in perchlorates, where our DFT code's match a calculation with all the electrons."}, "notes": ["Sites are numbered by element in the order of the structure's list, and are given only where an element's atoms differ by 0.05 e or more.", "A Bader charge is not an oxidation state: in a salt it's usually smaller, and in an alloy it also counts how the atoms share the space.", "Our own script averages the atoms' charges, and gives any maximum of the density on a bond between two like atoms of a non-metal or metalloid to those atoms.", "Electrons between the atoms, as in an electride, count as an atom's unless the density has a maximum there.", "The remaining notes are on the crystal's structure and ground state.", "r²SCAN+U can choose the wrong magnetic order, or give one to a crystal that really has none.", "With a U, an order of the d orbitals can distort a crystal far more than it really does."], "caution": "The crystal's structure or ground state is in some doubt; see the notes after the results.", "values": {"mean_charges_e": {"Rb": 0.94, "Mg": 1.8, "V": 1.98, "F": -0.8}, "charges_of_unlike_sites_e": {"V1": 2.12, "V2": 1.91, "F1": -0.8, "F2": -0.78, "F3": -0.78, "F4": -0.83}, "mean_basin_volumes_Å3": {"Rb": 30.5, "Mg": 4.4, "V": 8.4, "F": 15.4}}, "structure": {"cell": {"a": 12.617, "b": 7.297, "c": 7.313, "beta": 124.45}, "sites": [["Rb", "4i", 0.3711, 0, 0.6368], ["Mg", "2a", 0, 0, 0], ["V", "2c", 0, 0, 0.5], ["V", "4e", 0.25, 0.25, 0], ["F", "4i", 0.064, 0, 0.3176], ["F", "4i", 0.3218, 0, 0.0793], ["F", "8j", 0.1244, 0.1933, 0.6738], ["F", "8j", 0.1255, 0.196, 0.0748]], "relaxed_in": "r²SCAN+U (U = 1 eV on V)", "starting_structure": "a calculated one from the Alexandria database"}, "ground_state": {"method": "r²SCAN+U", "program": "our DFT code", "energy_above_hull_meV_per_atom": 9, "magnetic_order": "ferromagnetic", "kind_of_order_is_decided_in_this_method": false}, "notes_on_the_results": {"notes": ["The remaining notes are on the crystal's structure and ground state.", "The crystal's structure is within 0.1 Å of space group R-3m.", "The crystal's relaxation began in space group R-3m with 18 atoms in the primitive cell, and didn't keep that symmetry.", "The magnetic order is undecided, since an order that lay near or below parallel spins in rougher runs has no final run on this structure.", "The ground state's Fermi level lies about 0.2 eV above a gap of about 0.5 eV, with 1 electron between them for every 18 atoms, and about 0.3 eV below a gap of about 1.2 eV, with 2 holes between them for every 18 atoms.", "The crystal comes out as a metal with its U, which suits insulators: a U favours moments, and an order of charges or orbitals that would open a gap can be missed."]}, "run_times": {"this_property": ["Our DFT code, r²SCAN+U single point with Bader charges (18 atoms, 5×5×5 k-mesh, spin-polarised): 42 s on 16 vCPUs (Intel Xeon)."]}}